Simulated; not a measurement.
{"formula": "KCoRhCl6", "space_group": "C2", "property": "effective masses", "method": {"name": "r²SCAN+U+rVV10 without spin–orbit coupling or phonons, as the bare bands' conductivity masses, averaged over each edge's carriers at 300 K", "program": "The DFT code and BoltzTraP2 26.3.1"}, "notes": ["A carrier's mass is the harmonic mean over directions.", "The distance to the next band is the least at one k-point, among the states within 0.1 eV of the edge.", "A density-of-states mass is that of one band with both spins which would hold as many carriers.", "The moments are held in their order, which a real crystal may have lost at 300 K. Another order, even of nearly the same energy, can halve or double a heavy mass.", "These masses can depend strongly on the U, and with the same U two codes differed by a quarter in one of our tests. Real carriers in such a crystal may hop as small polarons, which are left out.", "Coordinates of k are in the reciprocal axes of the conventional cell.", "The remaining notes are on the crystal's structure and ground state.", "The crystal's structure is within 0.1 Å of space group P312.", "In our tests on five chlorides and bromides, the gap in r²SCAN with a U was up to 1.5 eV too narrow.", "r²SCAN+U+rVV10 can choose the wrong magnetic order, or give one to a crystal that really has none.", "With a U, an order of the d orbitals can distort a crystal far more than it really does."], "caution": "Some of these results are doubtful; see the notes after them.", "values": {"electron_mass_mₑ": 7.2, "electron_masses_by_direction_mₑ": {"at 7° from the normal to the ab plane": 5.2, "at 7° from a": 8.3, "along b": 9.5}, "electron_density_of_states_mass_mₑ": 9.5, "effective_density_of_conduction_states_at_300_K_per_cm3": 7.3e+20, "conduction_bottom_at": "near k = (0.66, 0, −0.3)", "distance_to_the_next_conduction_band_of_its_spin_eV": 0.04, "distance_to_the_conduction_bottom_of_the_other_spin_eV": 0.01, "hole_mass_mₑ": 5.7, "hole_masses_by_direction_mₑ": {"at 9° from a": 4.4, "along b": 6.1, "at 9° from the normal to the ab plane": 7.5}, "hole_density_of_states_mass_mₑ": 4.0, "effective_density_of_valence_states_at_300_K_per_cm3": 2e+20, "valence_top_at": "zone-boundary point k = (0, 1, 0)", "distance_to_the_next_valence_band_of_its_spin_eV": 0.03, "distance_to_the_valence_top_of_the_other_spin_eV": 0.04}, "structure": {"cell": {"a": 6.164, "b": 10.738, "c": 6.897, "beta": 90.07}, "sites": [["K", "2a", 0, 0, 0], ["Co", "2b", 0, 0.667, 0.5], ["Rh", "2b", 0, 0.334, 0.5], ["Cl", "4c", 0.1338, 0.4946, 0.6971], ["Cl", "4c", 0.1714, 0.1844, 0.6962], ["Cl", "4c", 0.1885, 0.8225, 0.6946]], "relaxed_in": "r²SCAN+U+rVV10 (U = 2.3 eV on Co)", "starting_structure": "a calculated one from the Alexandria database"}, "ground_state": {"method": "r²SCAN+U+rVV10", "program": "dft", "energy_above_hull_meV_per_atom": 25, "magnetic_order": "ferromagnetic", "kind_of_order_is_decided_in_this_method": false}, "notes_on_the_results": {"notes": ["The remaining notes are on the crystal's structure and ground state.", "The crystal's relaxation began in space group P312 with 9 atoms in the primitive cell, and didn't keep that symmetry.", "The magnetic order is undecided, since the lowest states are too close to rank with confidence."], "on_the_method": {"known_error": "We have no test on magnets or on bands as narrow as its electrons' and holes', whose masses depend strongly on the functional and the U, and whose real carriers often hop as small polarons."}}, "run_times": {"this_property": ["r²SCAN+U+rVV10 single point with band energies, 6 runs (9 atoms, 180 k-points, spin-polarised): from 26 s (bands at 74 k-points) to 98 s (bands at 320 k-points) on 16 vCPUs (Intel Xeon), summing to 5.1 min.", "BoltzTraP2, band interpolation and Boltzmann transport (9 atoms, 10 bands, 499 irreducible k-points): 11 s on 4 vCPUs (AMD EPYC).", "Together these used 82 vCPU-minutes."]}}